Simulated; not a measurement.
{"material": "La3Pd4", "space_group": "R-3 (148)", "method": "Plane-wave PAW DFT in our DFT code, on a perfect, fully ordered crystal, which may really be disordered, or stable only at another pressure or temperature. The main method, r²SCAN, relaxed it at 0 K within its space group, and searched its primitive cell for a lower electronic or magnetic state. Its Fermi surface is in r²SCAN, PBEsol, LAK (the meta-GGA of Lebeda, Aschebrock and Kümmel), HSE06 and r²SCAN with spin–orbit coupling, all from that structure and any moments, with no further search. Spin–orbit coupling is left out unless it's named. The interpolated bands were cut into sheets at a row of energies, for a thermal mean at 295 K, and Chambers's formula was summed over the electrons' semiclassical orbits on them, without magnetic breakdown. Except in any section on phonons, the scattering isn't calculated. Every state is assumed to have either the same mean free path λ or the same relaxation time, whose size then cancels from the weak-field Hall coefficient. In r²SCAN, PBEsol, LAK, HSE06 and r²SCAN with spin–orbit coupling the sheets are the program's coarser ones, since the run with the usual ones failed. The Hall tensors for assumed scattering in r²SCAN, PBEsol, LAK, HSE06 and r²SCAN with spin–orbit coupling, at 295 K, and any bands' parts of them, come instead from further runs, in which our own code summed the weak-field limit of Chambers's formula over the sheets' triangles, with no orbits. Those sheets were cut at the usual accuracy.", "definitions": "The Hall tensor R is that of E = (R B) × J, and is negative for electrons. Its mean is a third of its trace. The Hall density is 1/|eR|, from that mean, and counts the carriers only for a single round pocket. ρλ is the resistivity times an equal path, and its mean is that of the mean conductivity. The Hall mobility is the size of the mean R over the mean resistivity, so in an anisotropic metal it mixes directions. It's left out where the anisotropy is extreme, or puts it above the mobility for every choice of axes. The ballistic conductance is per area of the named plane. x lies along a, y in the plane of a and b, and z at right angles to both.", "tests": "Our tests, as shares of a Hall tensor's largest component (or of 0.5e-10 m³/C, if that is more), for assumed scattering: in the main method, finer meshes and sheets moved about 4,000 metals' tensors at 0 K by a median 0.3%, about one in 100 by over 10%, and the worst by 56%. Our own sum over the triangles stands in for the orbits where the usual sheets failed, where ρλ differs over tenfold between directions, or where the tensors at 0 and 295 K lie very far apart. In PBEsol, VASP with BoltzTraP2 repeated 131 cells of up to 8 atoms within a median 2.5% for equal paths and 5% for equal times, though a tenth were over about 20% off, and the worst 73%. The finer settings moved the mean transverse magnetoresistance at 100 T nm by a median 0.3% of itself and up to 20%, where it's over 0.001%. HSE06's k-mesh is twice as coarse as the others', and neither it nor the phonons' meshes were tested.", "lab_check": "Our Hall coefficients missed their lab check, which was fixed beforehand for equal paths. In 15 nonmagnetic compounds at room temperature, two of them silicides and none an aluminide, the main method's differed from the measured ones by a median 59%, with one sign wrong, and 5 of 14 elements' signs were wrong too. For equal times the compounds' differed by 57%, with no sign wrong. With the phonons' own scattering they differed by 39%, with no sign wrong, in the 14 that gave a value. Most of the measurements are of films or were read off figures, and three doubtful ones were left out. Other studies of three of our worst misses, which we looked for only afterwards, differ from those used by up to tenfold and lie nearer to ours, so these figures may overstate our errors up to twofold.", "series": ["The La–Pd system: Hall coefficients", "Crystals in R-3 with 1+1+6 Pd and 6 X in the primitive cell: Hall coefficients"], "doubts": ["Some of these results are doubtful; see the notes after them."], "with_the_phonons'_scattering": "Its phonons weren't calculated, so its stability is unchecked too.", "Hall_coefficient_at_295_K_for_assumed_scattering_1e-10_m3_C": {"r²SCAN": {"equal_mean_free_paths": {"field along a": -1.43, "field along c": 0.647, "mean": -0.74}, "equal_relaxation_times": {"field along a": 1.39, "field along c": 6.56, "mean": 3.11}}, "PBEsol": {"equal_mean_free_paths": {"field along a": -1.5, "field along c": 0.879, "mean": -0.706}, "equal_relaxation_times": {"field along a": 0.996, "field along c": 6.77, "mean": 2.92}}, "LAK": {"equal_mean_free_paths": {"field along a": -1.63, "field along c": -0.769, "mean": -1.34}, "equal_relaxation_times": {"field along a": 1.07, "field along c": 5.96, "mean": 2.7}}, "HSE06": {"equal_mean_free_paths": {"field along a": -2.21, "field along c": 1.17, "mean": -1.08}, "equal_relaxation_times": {"field along a": 0.434, "field along c": 7.48, "mean": 2.78}}, "r²SCAN with spin–orbit coupling": {"equal_mean_free_paths": {"field along a": -1.58, "field along c": 1.15, "mean": -0.672}, "equal_relaxation_times": {"field along a": 0.906, "field along c": 6.11, "mean": 2.64}}}, "its_mean_for_equal_paths": {"sign": "All 5 methods with a value have it negative, though they share that assumption.", "range_across_methods_1e-10_m3_C": 0.668, "as_percent_of_their_mean_size": 74.0, "equal_times_give_the_opposite_sign_in": ["r²SCAN", "PBEsol", "LAK", "HSE06", "r²SCAN with spin–orbit coupling"]}, "by_band_in_r²SCAN_for_equal_paths": {"about": "The bands near the Fermi level, upwards in energy, but for those with next to no part. Two that a screw axis sticks together on a face of the zone count as one.", "bands": [{"percent_of_the_conductivity": 6.7, "part_of_the_mean_Hall_coefficient_1e-10_m3_C": 2.66}, {"percent_of_the_conductivity": 35.5, "part_of_the_mean_Hall_coefficient_1e-10_m3_C": 2.79}, {"percent_of_the_conductivity": 55.8, "part_of_the_mean_Hall_coefficient_1e-10_m3_C": -4.33}, {"percent_of_the_conductivity": 2.1, "part_of_the_mean_Hall_coefficient_1e-10_m3_C": -1.84}, {"percent_of_the_conductivity": 0.0, "part_of_the_mean_Hall_coefficient_1e-10_m3_C": -0.017}]}, "magnetoresistance": {"about": "The rise of the resistivity in a field, in % and to no finer than 0.001, for equal paths. It depends only on the field times the path. A mean is over fields and currents along x, y and z. These values have no lab check.", "transverse_mean": {"r²SCAN": {"100 T nm": 3.7, "1000 T nm": 96.0}, "PBEsol": {"100 T nm": 3.7, "1000 T nm": 94.0}, "LAK": {"100 T nm": 3.7, "1000 T nm": 94.0}, "HSE06": {"100 T nm": 3.5, "1000 T nm": 87.0}, "r²SCAN with spin–orbit coupling": {"100 T nm": 3.4, "1000 T nm": 95.0}}, "longitudinal_mean": {"r²SCAN": {"100 T nm": 2.0, "1000 T nm": 39.0}, "PBEsol": {"100 T nm": 2.0, "1000 T nm": 39.0}, "LAK": {"100 T nm": 2.0, "1000 T nm": 39.0}, "HSE06": {"100 T nm": 1.9, "1000 T nm": 39.0}, "r²SCAN with spin–orbit coupling": {"100 T nm": 1.8, "1000 T nm": 38.0}}, "in_r²SCAN_at_100_T_nm": {"field along x": {"current along x": 2.6, "current along y": 5.2, "current along z": 1.6}, "field along y": {"current along x": 5.2, "current along y": 2.6, "current along z": 1.6}, "field along z": {"current along x": 4.4, "current along y": 4.4, "current along z": 0.71}}}, "Fermi_surface": {"r²SCAN": {"rho_lambda_1e-16_ohm_m2": {"along a": 34.3, "along c": 16.7, "mean": 25.3}, "mean_speed_1e5_m_s": 3.32, "ballistic_conductance_1e15_S_m2": {"(0001)": 0.39, "(10-10)": 0.247, "(11-20)": 0.248, "(10-11)": 0.365}}, "PBEsol": {"rho_lambda_1e-16_ohm_m2": {"along a": 34.6, "along c": 16.6, "mean": 25.4}, "mean_speed_1e5_m_s": 3.21, "ballistic_conductance_1e15_S_m2": {"(0001)": 0.389, "(10-10)": 0.245, "(11-20)": 0.246, "(10-11)": 0.365}}, "LAK": {"rho_lambda_1e-16_ohm_m2": {"along a": 33.2, "along c": 16.8, "mean": 25.1}, "mean_speed_1e5_m_s": 3.25, "ballistic_conductance_1e15_S_m2": {"(0001)": 0.388, "(10-10)": 0.253, "(11-20)": 0.254, "(10-11)": 0.365}}, "HSE06": {"rho_lambda_1e-16_ohm_m2": {"along a": 33.8, "along c": 17.4, "mean": 25.7}, "mean_speed_1e5_m_s": 3.81, "ballistic_conductance_1e15_S_m2": {"(0001)": 0.377, "(10-10)": 0.247, "(11-20)": 0.248, "(10-11)": 0.354}}, "r²SCAN with spin–orbit coupling": {"rho_lambda_1e-16_ohm_m2": {"along a": 35.4, "along c": 16.7, "mean": 25.8}, "mean_speed_1e5_m_s": 3.23, "ballistic_conductance_1e15_S_m2": {"(0001)": 0.386, "(10-10)": 0.24, "(11-20)": 0.241, "(10-11)": 0.361}}}, "at_0_K": {"Hall_coefficient_1e-10_m3_C": {"r²SCAN": {"equal_mean_free_paths": {"field along a": -1.39, "field along c": 6.72, "mean": 1.32}, "equal_relaxation_times": {"field along a": 1.45, "field along c": 8.97, "mean": 3.95}}}, "largest_change_of_a_component_with_finer_meshes_and_sheets_in_r²SCAN": {"equal_mean_free_paths": {"1e-10_m3_C": 0.011, "percent_of_the_largest_component": 0.2}, "equal_relaxation_times": {"1e-10_m3_C": 0.042, "percent_of_the_largest_component": 0.5}}}, "copper_calculated_likewise": {"Hall_coefficient_at_295_K_1e-10_m3_C": {"with_the_phonons'_scattering": {"r²SCAN": -0.399, "PBEsol": -0.389, "RPBE": -0.477}, "equal_mean_free_paths": {"r²SCAN": -0.357, "PBEsol": -0.358, "LAK": -0.35, "HSE06": -0.375}, "equal_relaxation_times": {"r²SCAN": -0.452, "PBEsol": -0.453, "LAK": -0.444, "HSE06": -0.472}}, "transverse_magnetoresistance_at_100_T_nm_percent": {"r²SCAN": 0.027, "PBEsol": 0.027, "LAK": 0.027, "HSE06": 0.028}}, "structure_in_r²SCAN": {"conventional_cell": {"lengths_A": [14.013, 14.013, 5.8074], "angles_deg": [90.0, 90.0, 120.0]}, "primitive_vectors_A": [[7.0065, 4.0452, 1.9358], [-7.0065, 4.0452, 1.9358], [0.0, -8.0904, 1.9358]], "fractional_sites": [["La", 0.2812, 0.4066, 0.0303], ["La", 0.0303, 0.2812, 0.4066], ["La", 0.4066, 0.0303, 0.2812], ["La", 0.7188, 0.5934, 0.9697], ["La", 0.9697, 0.7188, 0.5934], ["La", 0.5934, 0.9697, 0.7188], ["Pd", 0.0, 0.0, 0.0], ["Pd", 0.5, 0.5, 0.5], ["Pd", 0.4389, 0.7785, 0.9422], ["Pd", 0.9422, 0.4389, 0.7785], ["Pd", 0.7785, 0.9422, 0.4389], ["Pd", 0.5611, 0.2215, 0.0578], ["Pd", 0.0578, 0.5611, 0.2215], ["Pd", 0.2215, 0.0578, 0.5611]]}, "notes_on_the_results": {"doubts": ["In HSE06 the program warned of a possible lower state, with a gap or unpaired spins, though true metals can get that warning too. None was searched for.", "The mean Hall coefficient's sign depends on the scattering: r²SCAN's for equal paths is the opposite of that for equal times, and so may be wrong.", "In r²SCAN its bands' parts of the mean Hall coefficient for equal paths nearly cancel, so unequal scattering could change even its sign.", "In r²SCAN its ρλ differs 2.1-fold between directions, so a polycrystal's Hall coefficient can lie far from this mean.", "In r²SCAN, PBEsol, LAK and r²SCAN with spin–orbit coupling the Hall tensor's terms change sharply with energy, which our row of energies may not resolve, so at 295 K it may be 10% off or more."]}, "run_times": ["r²SCAN relaxation of the crystal, with a search for lower electronic states, in our DFT code (14 atoms): 1,218 s on 32 vCPUs (Intel Xeon).", "r²SCAN Fermi sheets at 295 K, with their orbits in a magnetic field, in our DFT code, in which at least one calculation stopped for want of memory: 541 s on 16 vCPUs (AMD EPYC).", "r²SCAN Fermi sheets at 295 K, with their orbits in a magnetic field, in our DFT code (14 atoms): 320 s on 16 vCPUs (Intel Xeon).", "r²SCAN Fermi sheets at 0 K, with their orbits in a magnetic field, in our DFT code, 2 runs (14 atoms): 95 to 264 s each on 16 vCPUs (AMD EPYC).", "PBEsol Fermi sheets at 295 K, with their orbits in a magnetic field, in our DFT code, in which at least one calculation stopped for want of memory: 516 s on 16 vCPUs (Intel Xeon).", "PBEsol Fermi sheets at 295 K, with their orbits in a magnetic field, in our DFT code (14 atoms): 111 s on 16 vCPUs (AMD EPYC).", "LAK Fermi sheets at 295 K, with their orbits in a magnetic field, in our DFT code, in which at least one calculation stopped for want of memory: 979 s on 16 vCPUs (Intel Xeon).", "LAK Fermi sheets at 295 K, with their orbits in a magnetic field, in our DFT code (14 atoms): 144 s on 16 vCPUs (AMD EPYC).", "HSE06 Fermi sheets at 295 K, with their orbits in a magnetic field, in our DFT code, in which at least one calculation stopped for want of memory: 753 s on 16 vCPUs (AMD EPYC).", "HSE06 Fermi sheets at 295 K, with their orbits in a magnetic field, in our DFT code (14 atoms): 171 s on 16 vCPUs (AMD EPYC).", "r²SCAN with spin–orbit coupling Fermi sheets at 295 K, with their orbits in a magnetic field, in our DFT code, in which at least one calculation stopped for want of memory: 2,687 s on 16 vCPUs (Intel Xeon).", "r²SCAN with spin–orbit coupling Fermi sheets at 295 K, with their orbits in a magnetic field, in our DFT code (14 atoms): 833 s on 16 vCPUs (Intel Xeon).", "r²SCAN Fermi sheets at 295 K, for the sum over their triangles, in our DFT code (14 atoms): 784 s on 16 vCPUs (AMD EPYC).", "PBEsol Fermi sheets at 295 K, for the sum over their triangles, in our DFT code (14 atoms): 1,170 s on 16 vCPUs (AMD EPYC).", "LAK Fermi sheets at 295 K, for the sum over their triangles, in our DFT code (14 atoms): 2,953 s on 16 vCPUs (Intel Xeon).", "HSE06 Fermi sheets at 295 K, for the sum over their triangles, in our DFT code (14 atoms): 1,552 s on 16 vCPUs (AMD EPYC).", "r²SCAN with spin–orbit coupling Fermi sheets at 295 K, for the sum over their triangles, in our DFT code, in which at least one calculation stopped for want of memory: 446 s on 16 vCPUs (Intel Xeon).", "r²SCAN with spin–orbit coupling Fermi sheets at 295 K, for the sum over their triangles, in our DFT code (14 atoms): 6,032 s on 32 vCPUs (Intel Xeon)."]}